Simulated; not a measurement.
{"formula": "C6H6AgClO4", "space_group": "Cmcm", "property": "electronic permittivity and Born charges", "method": {"name": "HSE06 perturbation theory, with the ions held, on the structure from r²SCAN+rVV10", "program": "dft", "known_error": "In our tests of HSE06 on 19 crystals without moments, the electronic permittivity was typically 2% from the measured one, and at worst 35% too low, but no tested crystal was molecular or hydrogen-bonded."}, "notes": ["The indices and the reflectance, at normal incidence, hold well below the gap and above the vibrations, and the polarisability is by Clausius and Mossotti's relation. A single permittivity is a mean over directions, and the single index and the reflectance follow from the mean electronic permittivity. The principal indices are listed lowest first, and the birefringence is their spread.", "Tensors have x along a and y in the plane of a and b, and a Born tensor is that of the atom at its site's listed position, with a row for each direction of the field. An element's sites are numbered in the structure's order.", "The structure's stability wasn't tested in HSE06.", "The remaining notes are on the crystal's structure and ground state.", "r²SCAN+rVV10 puts Cu's and Ag's filled d levels too high, so such a compound's gap is typically 0.6 to 1.1 eV too narrow, and can close."], "structure": {"cell": {"a": 7.779, "b": 7.714, "c": 11.773}, "sites": [["Ag", "4c", 0, 0.0291, 0.25], ["H", "8e", 0.319, 0, 0], ["H", "16h", 0.1602, 0.2139, 0.6164], ["C", "8e", 0.1798, 0, 0], ["C", "16h", 0.0904, 0.1169, 0.5682], ["O", "8f", 0, 0.3329, 0.15], ["O", "8g", 0.1515, 0.5533, 0.25], ["Cl", "4c", 0, 0.4439, 0.25]], "relaxed_in": "r²SCAN+rVV10", "starting_structure": "a measured one from the Crystallography Open Database"}, "values": {"electronic_permittivity": 2.98, "refractive_index": 1.73, "principal_refractive_indices": [1.644, 1.729, 1.805], "birefringence": 0.161, "reflectance_below_the_gap": 0.071, "electronic_polarisability_Å3_per_formula_unit": 16.8, "electronic_permittivity_tensor": [[2.99, 0, 0], [0, 2.7, 0], [0, 0, 3.26]], "born_charges_e": [{"site": "Ag", "mean": 1.18, "tensor": [[1.16, 0, 0], [0, 1.16, 0], [0, 0, 1.21]]}, {"site": "H1", "mean": 0.13, "tensor": [[0.02, 0, 0], [0, 0.18, 0.03], [0, -0.04, 0.19]]}, {"site": "H2", "mean": 0.16, "tensor": [[0.14, -0.03, -0.04], [-0.02, 0.18, -0.01], [-0.01, -0.07, 0.17]]}, {"site": "C1", "mean": -0.08, "tensor": [[0.11, 0, 0], [0, -0.32, 0.05], [0, -0.17, -0.02]]}, {"site": "C2", "mean": -0.1, "tensor": [[-0.08, 0.13, 0], [-0.06, 0.02, 0.1], [-0.08, 0.05, -0.25]]}, {"site": "O1", "mean": -1.24, "tensor": [[-0.83, 0, 0], [0, -1.46, -0.54], [0, -0.55, -1.43]]}, {"site": "O2", "mean": -1.36, "tensor": [[-1.93, -0.62, 0], [-0.69, -1.33, 0], [0, 0, -0.81]]}, {"site": "Cl", "mean": 3.68, "tensor": [[3.86, 0, 0], [0, 3.91, 0], [0, 0, 3.25]]}]}, "ground_state": {"method": "r²SCAN+rVV10", "program": "dft", "energy_above_hull_meV_per_atom": 669, "magnetic_order": "none"}, "run_times": {"this_property": ["HSE06 single point (36 atoms, 8 k-points): 9 s on 16 vCPUs (AMD EPYC).", "HSE06 DFPT permittivity and Born charges with their ground state (36 atoms, 8 k-points, further k-points of its own for the field's response): 67 s on 16 vCPUs (AMD EPYC).", "Together these used 20 vCPU-minutes."]}}